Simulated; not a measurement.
{"property": "XPS core-level shifts at a defect", "host": "β-Si₃N₄", "formula": "Si3N4", "space_group": "P6_3/m", "defect": "Hf on a site of Si next to an interstitial O", "symbol": "Hf_Si–O_i(0)", "charge": 0, "series": ["Core-level shifts of Hf in β-Si₃N₄", "Core-level shifts of O in β-Si₃N₄", "Core-level shifts of the host's atoms around a guest on a site of Si next to an interstitial O in β-Si₃N₄"], "method": "Every value is calculated by DFT, and not measured, in the plane-wave PAW program VASP 6.6.1. The cell has 168 sites, on a lattice from r²SCAN in our DFT code, with one mean-value k-point, a cutoff of 410 eV and the PAW files Hf_sv_GW, N, O and Si_GW. The start is the lowest state of this charge in an earlier search of many sites, shapes and spins, in r²SCAN and HSE06. Its relaxation is in the meta-GGA r²SCAN, as a closed shell. That state's bonds, charges and core levels are used to choose at most three atoms, within 5.5 Å of the defect. On that structure, r²SCAN, the screened hybrid HSE06 and the GGA PBEsol give each one's binding energy as the difference of two total energies (ΔSCF), without and with a whole core hole. Its electron leaves the cell, the valence electrons relax, and the atoms and the other core electrons are held. The hole has no spin, and there is no spin–orbit coupling. Such an energy holds a constant of the PAW file, so only its shift is given, from a reference in the same supercell. Our own code aligns each cell with the perfect one by its far atoms' core levels, and takes out the potential of a charged defect's images, as Kumagai and Oba's point charges (Phys. Rev. B 89, 195205) in the crystal's calculated static permittivity. Bader charges are from critic2, with the smooth valence density summed in the whole density's basins, so they can differ from all-electron ones. The warm-ups start from neutral atoms' density, which in a charged cell draws a harmless warning from VASP's mixer (BRMIX).", "definitions": "A positive shift is to a higher binding energy. It's that between two peaks of one sample, with one Fermi level, in the limit of few defects. A defect that moves the Fermi level also moves all the peaks together, which isn't counted. A charged defect's own potential is counted, with no screening by free carriers or by a nearby defect of the other sign. The initial-state part is from the Kohn–Sham core level in the ground state, and the screening part is the rest, which is negative where the electrons screen the hole better than at the reference. The final state is the one that an SCF with a closed shell reached, and there are no satellites, widths or intensities. Few atoms lie beside a dilute defect, so a shift doesn't show that its peak could be seen. A small v is a vacancy.", "lab_check": "This method missed its lab check, whose mark was a mean miss of 25%. On 36 shifts of a host's atom with one or two known bonds changed, r²SCAN's mean miss was 0.63 eV, or 56% of the measured shifts' mean size (59% in HSE06 and 52% in PBEsol). Of the 34 that were measured at 0.3 eV or more, it gave 33 the right sign and 1 almost no shift, but it gave the smaller shift of Si–H in silicon the wrong sign. All are lines of O, C, Si, Ge or As, so no metal's line was checked, and none was measured at a lone defect in a bulk crystal. They are of the same bond at a surface, at an interface or in a film, where its strain, screening and charge differ. Our shift was too large in 13 of the 14 where our defect was charged (mostly O–H), and too small in 15 of the 22 where it was neutral. On 6 shifts between two forms of a guest, mostly in heavily doped or implanted samples, r²SCAN's mean miss was 2.55 eV (89%), with every sign right. Most of that miss is from two shifts in SiO₂ between forms of opposite charge, which it made about 2.5 times too large.", "known_error": "In our tests in r²SCAN, a cell about twice as large moved 35 shifts at 16 charged defects by a mean 0.02 eV (1.5% of their mean size) and at most 0.08, and 12 shifts at 6 neutral ones by a mean 0.04 eV (6%) and at most 0.15, at a deep defect in silicon. A cutoff of 600 eV with harder PAW files for the light elements moved 20 shifts by a mean 0.01 eV (0.7%). Like atoms' core levels in the perfect cells differ by up to 0.04 eV, and mostly by under 0.01, so a shift of under 0.1 eV means little. Searching 61 defects again, with three times the random moves, found a lower state at 7 of their 183 stable charges (4%).", "notes": ["In our tests on a few gas molecules, this PAW file for Hf, with its frozen core, made Hf 4f shifts from the HfO₂ molecule's line about 0.3 eV (19%) larger than all-electron ΔSCF's in PySCF."], "lines": [{"line": "Hf 4f", "atom": "Hf1", "which": "the defect's own Hf", "neighbours_in_r²SCAN": "5 N at 1.99 to 2.77 Å and 1 O at 2.03 Å", "Bader_charge_in_r²SCAN_e": 2.33, "against": "the line of Hf_Si(0) in the same crystal", "shift_eV": {"r²SCAN": -0.04, "HSE06": -0.02, "PBEsol": -0.06}, "agreement_between_methods": "The three methods agree that it's within 0.1 eV of zero. They span 0.04 eV.", "parts_in_r²SCAN_eV": {"initial_state": -0.02, "screening": -0.02}, "alignment_and_images_included_in_r²SCAN_eV": 0.03, "reference_sites_in_r²SCAN": [{"neighbours": "5 N at 1.98 to 2.85 Å", "Bader_charge_e": 2.3}]}, {"line": "O 1s", "atom": "O2", "which": "the defect's own O", "neighbours_in_r²SCAN": "1 N at 1.49 Å and 1 Hf at 2.03 Å", "Bader_charge_in_r²SCAN_e": -0.77, "against": "the line of O_N(+1) in the same crystal", "shift_eV": {"r²SCAN": -2.65, "HSE06": -2.55, "PBEsol": -2.49}, "agreement_between_methods": "The three methods agree on the sign. They span 0.16 eV, or 6% of their mean size.", "parts_in_r²SCAN_eV": {"initial_state": -2.24, "screening": -0.41}, "alignment_and_images_included_in_r²SCAN_eV": -0.32, "reference_sites_in_r²SCAN": [{"neighbours": "3 Si at 1.80 Å", "Bader_charge_e": -1.69}]}, {"line": "N 1s", "atom": "N3", "which": "the N whose bonds the defect changes most, or one of several such, which is on or near a site of its own, 1.5 Å from the nearest part of the defect", "neighbours_in_r²SCAN": "1 O at 1.49 Å, 2 Si at 1.76 Å and 1 Hf at 2.15 Å", "Bader_charge_in_r²SCAN_e": -1.43, "against": "the line of N on the same kind of site in the perfect crystal", "shift_eV": {"r²SCAN": 1.95, "HSE06": 1.98, "PBEsol": 1.93}, "shift_from_the_mean_line_of_all_its_sites_eV": {"r²SCAN": 2.05, "HSE06": 2.08, "PBEsol": 2.03}, "agreement_between_methods": "The three methods agree on the sign. They span 0.05 eV, or 3% of their mean size.", "parts_in_r²SCAN_eV": {"initial_state": 2.07, "screening": -0.12}, "alignment_and_images_included_in_r²SCAN_eV": 0.11, "reference_sites_in_r²SCAN": [{"is_this_atom's": true, "share": 0.75, "neighbours": "3 Si at 1.73 to 1.74 Å", "Bader_charge_e": -2.31, "shift_from_the_mean_eV": 0.1}, {"share": 0.25, "neighbours": "3 Si at 1.73 Å", "Bader_charge_e": -2.31, "shift_from_the_mean_eV": -0.3}]}], "structure_in_r²SCAN": {"shape": "One Hf lies on a 4-fold site of Si, with 5 N at 1.99 to 2.77 Å and 1 O at 2.03 Å. One O lies between the sites, with 1 N at 1.49 Å and 1 Hf at 2.03 Å. Those two atoms are 2.03 Å apart.", "largest_force_eV_per_Å": 0.03, "triplet_above_the_closed_shell_at_this_structure_and_k_point_eV": 4.5, "nearest_and_most_shifted_atoms": {"columns": "atom, x, y and z (Å from the defect's middle), Bader charge (e), and initial-state shift (eV; Hf 4f, N 1s, O 1s and Si 2p) from its own site in the perfect crystal, or for one of the defect's own atoms from its reference", "rows": ["Hf1 1.014 -0.047 0.000 +2.33 -0.02", "O2 -1.014 0.047 0.000 -0.77 -2.24", "N3 -0.654 -1.401 0.001 -1.43 +2.07", "N4 1.059 0.846 1.779 -2.13 -0.91", "N5 1.059 0.846 -1.780 -2.13 -0.90", "N6 2.435 -1.493 -0.003 -2.14 -0.64", "Si7 -1.349 -1.889 -1.540 +3.08 +0.19", "Si8 -1.349 -1.889 1.543 +3.08 +0.19", "N9 -2.915 -1.192 -1.484 -2.30 -0.02", "N10 -2.915 -1.191 1.487 -2.30 -0.02", "Si11 -3.683 -0.697 0.002 +3.09 +0.15", "N12 3.577 1.015 -0.001 -2.30 +0.54", "N13 -0.061 2.785 0.002 -2.29 +0.34", "Si14 0.753 2.491 -1.544 +3.08 -0.15", "Si15 0.753 2.491 1.548 +3.08 -0.15", "Si16 3.942 -0.722 -0.004 +3.08 -0.05", "N17 -0.473 -1.315 -2.925 -2.31 +0.23", "Si18 2.146 -3.147 0.005 +3.09 -0.25"]}, "references": {"Hf_Si(0)": "One Hf lies on a 4-fold site of Si, with 5 N at 1.98 to 2.85 Å.", "O_N(+1)": "One O lies on a 3-fold site of N, with 3 Si at 1.80 Å. The site of N that holds O is of kind 2 of 2, which has 3 Si at 1.73 Å in the perfect crystal."}, "primitive_cell_Å": ["0.0000 0.0000 -2.9061", "3.8027 -6.5865 0.0000", "-7.6055 0.0000 0.0000"], "supercell_matrix": [[0, 2, 1], [0, 1, -1], [-4, -1, 0]], "nearest_image_Å": 13.2}, "run_times": ["r²SCAN relaxation in VASP, with core levels and a triplet's single point, 3 runs (168 to 169 atoms): 580 to 742 s each on 16 vCPUs (AMD EPYC).", "r²SCAN relaxation of the perfect cell in VASP, with core levels and Bader charges (168 atoms): 447 s on 16 vCPUs (AMD EPYC).", "r²SCAN single point in VASP, and its Bader charges in critic2, 4 runs (168 to 169 atoms): 194 to 279 s each on 16 vCPUs (AMD EPYC).", "r²SCAN single points without a core hole and with each, in VASP, from a semilocal warm-up, 4 runs (168 to 169 atoms): 317 to 1,243 s each on 16 vCPUs (AMD EPYC, Intel Xeon).", "HSE06 single point without a core hole, in VASP, from a semilocal warm-up, 4 runs (168 to 169 atoms): 684 to 1,294 s each on 16 vCPUs (AMD EPYC, Intel Xeon).", "HSE06 single point with a core hole, in VASP, from a semilocal warm-up, 7 runs (168 to 169 atoms): 758 to 968 s each on 16 vCPUs (AMD EPYC, Intel Xeon).", "PBEsol single points without a core hole and with each, in VASP, from a semilocal warm-up, 4 runs (168 to 169 atoms): 159 to 627 s each on 16 vCPUs (AMD EPYC, Intel Xeon).", "PBEsol single point without a core hole, in VASP, from a semilocal warm-up (168 atoms): 168 s on 16 vCPUs (AMD EPYC)."]}